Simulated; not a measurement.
{"formula": "InAl3As4", "space_group": "P-43m", "property": "quasiparticle band gap", "method": {"name": "G₀W₀ from r²SCAN, without phonons or spin–orbit coupling, but for the values that name the coupling", "program": "dft", "known_error": "In our tests on 16 semiconductors with heavy atoms, none an oxide, G₀W₀ from r²SCAN missed the measured band gap by 0.2 eV on average without spin–orbit coupling, and by 0.13 with it."}, "notes": ["For the gap with spin–orbit coupling, each band edge is moved as the coupling moves it in r²SCAN.", "The DFT code gives the quasiparticle levels, and our own scripts extrapolate them in plane waves and k-points and interpolate them onto a denser mesh of k-points."], "structure": {"cell": {"a": 5.78}, "sites": [["In", "1a", 0, 0, 0], ["Al", "3c", 0, 0.5, 0.5], ["As", "4e", 0.2606, 0.2606, 0.2606]], "relaxed_in": "r²SCAN", "starting_structure": "an ordered model of a disordered alloy, made by putting other elements into a structure from the Materials Project or the Crystallography Open Database and relaxing it with the learned potential PET-OMat"}, "values": {"band_gap_eV": 2.45, "gap_type": "direct", "valence_top_at": "Γ", "conduction_bottom_at": "Γ", "least_direct_gap_eV": 2.45, "numerical_error_eV": 0.06, "quasiparticle_weight_at_valence_top": 0.78, "quasiparticle_weight_at_conduction_bottom": 0.8, "gap_between_the_same_states_in_r²SCAN_eV": 1.88, "gap_between_the_same_states_with_bare_exchange_eV": 7.1, "band_gap_with_spin_orbit_eV": 2.35, "least_direct_gap_with_spin_orbit_eV": 2.35}, "ground_state": {"method": "r²SCAN", "program": "dft", "energy_above_hull_meV_per_atom": 11, "band_gap_eV": 1.88, "magnetic_order": "none"}, "notes_on_the_results": {"notes": ["On 54 k-points, with the screening and the empty bands cut off at 100 eV, G₀W₀'s gap is an unconverged 2.43 eV. Extrapolating the mesh, from 32 and 54 points, changes that by +0.01 eV. Extrapolating the basis, by runs with harder PAW files and cutoffs of up to 260 eV on a coarser mesh, and by a remainder that is fitted to higher cutoffs in small cells, changes it by +0.01 eV. The numerical error is about ±0.06 eV, mostly from the basis."]}, "run_times": {"this_property": ["G₀W₀@r²SCAN quasiparticle energies with their ground state, 7 runs (8 atoms): from 7 s (2 k-points, 479 bands, 100 eV screening cutoff) to 51 s (54 k-points, 479 bands, 100 eV screening cutoff) on 4 vCPUs (AMD EPYC), summing to 2.7 min.", "r²SCAN single point with band energies, 2 runs (8 atoms, 54 k-points): 5 s (bands at 1 k-point) and 7 s (bands at 6 k-points) on 4 vCPUs (AMD EPYC).", "r²SCAN+SOC single point with band energies (8 atoms, 54 k-points, with a search for the band edges over many further k-points): 8 s on 16 vCPUs (AMD EPYC).", "Together these used 14 vCPU-minutes."]}}